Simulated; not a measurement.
{"title": "Selective deposition: the packing of a layer of Si(nPr)(OMe)₃ [trimethoxy(propyl)silane] on amorphous WO₃ with 4.1 OH per nm² (a model of tungsten's native oxide)", "series": [{"series": "Selective deposition: a layer of Si(nPr)(OMe)₃ [trimethoxy(propyl)silane] on each surface", "what_changes": "the surface"}, {"series": "Selective deposition: a layer of each inhibitor on amorphous WO₃ with 4.1 OH per nm² (a model of tungsten's native oxide)", "what_changes": "the inhibitor"}], "layer": "a layer of SiC₅H₁₃O₂ from Si(nPr)(OMe)₃, held by Si–O bonds, in place of some of the face's H", "equation": "Si(nPr)(OMe)₃ + H* → SiC₅H₁₃O₂* + CH₄O", "notation": "A star marks what is bound to the surface.", "method": {"slab": "The slab is a free film of fixed area, which a learned potential quenched from the melt, gave three split water molecules on top, and annealed. r²SCAN+rVV10 then relaxed it, and found no lower form in three anneals of 2 ps from 700 K. Its lower part is held, and its back is bare. For this record DFT relaxed all but the 41 held atoms of the slab's 105 (W₂₄H₆O₇₅), in a periodic cell of 13.00 by 13.00 Å at 120° (1.46 nm²) that is 30 Å high.", "dft": "Plane-wave PAW DFT, with a cutoff of 540 eV (around which the plane waves fade out), the Γ point alone, Gaussian smearing of 0.01 eV and a dipole correction. Each gas is one molecule in a box, at the same cutoff. Structures were converged on r²SCAN+rVV10's own forces, nearly always to 0.04 eV/Å, and to 0.1 unless a doubt says otherwise, by our optimiser, in which a learned potential only chooses the next point. Each energy is then a single point with a search for lower electronic states, magnetic ones included. The values in HSE06-D3(BJ), optB88-vdW, rev-vdW-DF2 and ωB97M-V are such single points on r²SCAN+rVV10's structures, and not those methods' own minima or saddles.", "form": "Its form is the product of a first reaction on the clean face: exchange of its OMe with the face's O–H. Our rule on r²SCAN+rVV10's rates picked it as the likeliest to last, of the forms that were calculated.", "search": "Molecules were added one at a time, from 333 starts in all, which the potential PET-MAD (PET-MAD-S 1.6, learned from r²SCAN without spin), with D3(BJ) added, relaxed and ranked. In that search each took the lowest site that was left, and the earlier ones kept theirs, though DFT may have preferred other sites at each coverage. The best were also annealed from 450 K with a second learned potential. At each listed coverage DFT took a few steps from the best few of each search, and relaxed the lowest. A lower packing may exist.", "lower_forms": "In r²SCAN+rVV10, the search for a precursor's reactions on this layer found the cell with 2 molecules 0.10 eV lower and the layer with a hole 0.11 eV lower. DFT relaxed each such form, in which molecules or protons have moved. The energies below are the lowest forms', but the structures, their other properties and the run times are the first search's. ωB97M-V wasn't run on all those forms, so some energies lack it."}, "known_errors": ["This method's transition states missed our check against measurements: r²SCAN+rVV10 put 18 of 19, mostly of small molecules on silicon and metals, lower against the gas than experiments do, and was off by 0.38 eV on average (76% of their mean size, or 3.7 decades in a rate at 250 °C), and rev-vdW-DF2 by 0.30 eV (59%). A second check judged r²SCAN+rVV10's mean errors by pass marks that we fixed beforehand. Its measurements are mostly of small molecules, and its desorptions mostly of weakly bound ones, near 200 K. The 55 free-energy barriers to desorption from metals were 22% off, mostly too high, which passes, but is no better than guessing one value for all (rev-vdW-DF2 was 30% off, mostly too low, and misses). Without Au and Ag r²SCAN+rVV10's error is 32%, which would miss. The 31 on bare oxides and graphite were 18% off, which passes (rev-vdW-DF2 was 29% off, and misses). The 20 prefactors of desorption were 1.5 decades off, mostly too high, which only just passes, but is no better than guessing one value for all. The 16 free-energy barriers to a first reaction on metals were 26% off, mostly too low, which misses (rev-vdW-DF2 was 26% off, mostly too low, and misses). The 14 free-energy barriers to a layer's decomposition on metals were 51% off, mostly too high, which misses, and is no better than guessing one value for all (rev-vdW-DF2 was 50% off, and misses). The worst was four times too high, in a perfect layer that left its fragments no free site, and 3 more layers gave no value. The 10 chances that a precursor reacts at a collision were 4.2 decades off, too high in 8, which misses, and is no better than guessing one value for all (rev-vdW-DF2 was 4.0 decades off, too high in 8, and misses). About half of those references are our estimates from the dose that saturates a face, whereas the calculation is for its best site. The 12 chances that H₂ or CH₄ reacts at a collision with a metal were 1.6 decades off, too high in 12, which passes (rev-vdW-DF2 was 1.0 decades off, too high in 10, and passes). The 43 full layers' densities were 27% off, which misses. On metals the outcome was right for 42 of 43 molecules that react on heating, and 18 of 27 that leave whole, which misses. Another 5 of its slowest cases hadn't ended. No rate was checked for a precursor of Mo, Ru or Hf, on a native oxide, or for any precursor on a layer.", "Of 30 random early layers that were searched again, twice as hard and from another seed, 28 (nine on conductors) were compared in r²SCAN+rVV10, as the other two had since been given another form. The full layer's count changed in 10 (36%), by one molecule in seven and by two in three, so its density is rough. At the same coverage the mean energy of adding moved by 0.05 eV on average (4% of its mean size), either way. The first molecule's moved by over 0.1 eV in five, and by 0.69 eV (32%) at most.", "This is one patch of 1.5 nm² of one glass, whose sites differ from each other and from other patches'. All of its W is W(VI), where a real native oxide has lower oxides and the metal beneath it, which can take or give electrons.", "Every molecule takes one form, that of the first on the clean face, and counts only if it lies about as close to the face as that. Later reactions, such as further bonds to the face or cross-links, are left out, as are the barriers to adding each molecule. The cell holds a whole number of molecules, so the density comes in steps of 0.68 per nm². A real layer has disorder and gaps that so small a cell can't show.", "Energies are electronic ones, extrapolated to no smearing, with no zero-point, thermal or entropy terms and no spin–orbit coupling. They hold for this slab and coverage, and the slab's size wasn't varied for this case.", "These are calculated steps on ideal slabs, and no forecast of whether or where a film grows, even where the methods agree. A rule that we built on such steps called 22 of 50 published cases of selective deposition rightly (44%), where always saying “no selectivity” gets 25."], "doubts": ["Some of these results are doubtful; see the notes after them."], "coverages": {"about": "An energy of adding is the equation's, for each molecule that was added since the row before, and is negative where that is favourable. Heights are those of each molecule's top atom above the clean face's four highest heavy atoms. The hidden share and the widest opening (a circle's diameter) are of the molecules' van der Waals spheres, seen from straight above. The spacing is the mean distance to the nearest molecule's foot. Charges are Bader's, for each molecule's largest fragment. All but the energies are r²SCAN+rVV10's.", "in_order": [{"molecules": 0, "per_nm2": 0.0, "protons_on_the_face": {"O–H": 6}, "dipole_e_Å": 0.36, "levels_from_the_vacuum_eV": {"highest_filled": -8.19, "lowest_empty": -5.36}}, {"molecules": 1, "per_nm2": 0.7, "energy_of_adding_eV": {"r²SCAN+rVV10": -0.96, "rev-vdW-DF2": -0.84, "optB88-vdW": -1.08, "HSE06-D3(BJ)": -0.95, "ωB97M-V": -0.99}, "bonds_to_the_face": {"Si–O": {"for_each_molecule": 1.0, "mean_Å": 1.65}}, "hydrogen_bonds": {"the face's O–H to its O": {"for_each_molecule": 1.0, "mean_Å": 1.68}}, "heights_Å": [3.9], "spacing_Å": 13.0, "hidden_share": 0.31, "widest_opening_Å": 7.2, "charge_e": 0.92, "protons_on_the_face": {"O–H": 5}, "dipole_e_Å": 0.75, "levels_from_the_vacuum_eV": {"highest_filled": -7.35, "lowest_empty": -4.88}}, {"molecules": 2, "per_nm2": 1.4, "bonds_to_the_face": {"Si–O": {"for_each_molecule": 1.0, "mean_Å": 1.65}}, "hydrogen_bonds": {"the face's O–H to its O": {"for_each_molecule": 0.5, "mean_Å": 1.74}}, "heights_Å": [3.9, 4.2], "spacing_Å": 6.0, "hidden_share": 0.6, "widest_opening_Å": 4.5, "charge_e": 0.89, "protons_on_the_face": {"O–H": 4}, "dipole_e_Å": 0.97, "levels_from_the_vacuum_eV": {"highest_filled": -6.67, "lowest_empty": -4.61}}, {"molecules": 3, "per_nm2": 2.0, "is": "the full layer", "bonds_to_the_face": {"Si–O": {"for_each_molecule": 1.0, "mean_Å": 1.64}}, "hydrogen_bonds": {"the face's O–H to its O": {"for_each_molecule": 0.3, "mean_Å": 1.74}}, "heights_Å": [4.4, 4.9, 5.0], "spacing_Å": 5.6, "hidden_share": 0.86, "widest_opening_Å": 1.9, "charge_e": 0.89, "protons_on_the_face": {"O–H": 3}, "dipole_e_Å": 1.11, "levels_from_the_vacuum_eV": {"highest_filled": -6.5, "lowest_empty": -4.44}}, {"molecules": 4, "per_nm2": 2.7, "is": "one more than the full layer", "bonds_to_the_face": {"Si–O": {"for_each_molecule": 1.0, "mean_Å": 1.67}}, "heights_Å": [4.6, 4.9, 5.1, 6.3], "spacing_Å": 5.1, "hidden_share": 0.97, "widest_opening_Å": 1.2, "charge_e": 0.88, "protons_on_the_face": {"O–H": 2}, "dipole_e_Å": 1.27, "levels_from_the_vacuum_eV": {"highest_filled": -6.38, "lowest_empty": -4.26}}]}, "full_layer": {"criterion": "By our own criterion the layer is full once further molecules would each gain over 0.5 eV less than the first, on average. That is the least limit that we use.", "molecules": 3, "per_nm2": 2.0, "count_by_each_method_among_the_listed_coverages": {"r²SCAN+rVV10": 3, "rev-vdW-DF2": 3, "optB88-vdW": 3, "HSE06-D3(BJ)": 3}}, "values": [{"quantity": "the energy of adding the first molecule", "eV": {"r²SCAN+rVV10": -0.96, "rev-vdW-DF2": -0.84, "optB88-vdW": -1.08, "HSE06-D3(BJ)": -0.95, "ωB97M-V": -0.99}, "agreement": "The slab's 5 methods with dispersion agree on the sign, and span 0.24 eV, or 25% of r²SCAN+rVV10's value."}, {"quantity": "the mean energy of adding a molecule, up to the full layer", "eV": {"r²SCAN+rVV10": -0.76, "rev-vdW-DF2": -0.65, "optB88-vdW": -0.93, "HSE06-D3(BJ)": -0.81, "ωB97M-V": -0.84}, "agreement": "The slab's 5 methods with dispersion agree on the sign, and span 0.28 eV, or 37% of r²SCAN+rVV10's value."}], "notes": ["HSE06-D3(BJ)'s values are less sure, since the program warned of the clean slab, the cell with 1 molecule, the cell with 2 molecules, the cell with 3 molecules, the cell with 4 molecules and the layer with a hole (dispersion reference change)."], "structure": {"about": "The full layer as r²SCAN+rVV10 relaxed it, in Å, without the hydrogens on carbon. The vacuum lies along +z.", "cell_in_the_plane": [[13.0, 0.0], [-6.5, 11.26]], "molecules": ["Si 11.05 4.67 17.84; C 8.72 6.48 20.85; C 9.95 5.92 20.15; C 9.70 5.61 18.67; C 12.72 6.75 18.01; O 12.25 5.65 17.22; C 13.03 3.11 18.83; O 11.73 3.68 18.93", "Si 6.98 1.25 17.81; C 9.92 1.48 20.79; C 8.61 1.12 20.10; C 8.47 1.79 18.73; C 5.88 -1.07 17.18; O 6.97 -0.38 17.79; C 4.32 1.84 17.91; O 5.63 1.90 18.46", "Si 5.67 7.64 17.63; C 4.10 4.73 20.30; C 4.12 5.71 19.14; C 5.47 6.43 19.01; C 3.71 9.34 18.54; O 4.48 8.73 17.52; C 7.19 9.39 18.87; O 7.13 8.43 17.79"], "atoms_of_the_face_that_they_are_bonded_to": "O 5.81 6.90 16.18; O 10.48 3.84 16.54; O 6.97 1.73 16.22"}, "notes_on_the_results": {"doubts": ["D3's coefficients for W switch near these structures, by a step of about 0.13 eV for each such atom, so HSE06-D3(BJ)'s values are less sure."]}, "run_times": ["search for a layer's packing with the learned potential PET-MAD and D3(BJ), 5 runs (126 to 210 atoms): 385 to 982 s each on 32 vCPUs (AMD EPYC, Intel Xeon).", "r²SCAN+rVV10 relaxation, with the learned potential PET-MAD choosing the steps, 6 runs (105 to 185 atoms): 28 to 461 s each on 16 vCPUs (AMD EPYC, Intel Xeon).", "r²SCAN+rVV10 single point, with a search for lower electronic states, 7 runs (105 to 185 atoms): 102 to 339 s each on 16 vCPUs (AMD EPYC, Intel Xeon).", "anneals by molecular dynamics, and relaxations with a learned potential, and not DFT, 4 runs (125 to 185 atoms): 148 to 200 s each on one shared H100.", "r²SCAN+rVV10 start of a relaxation, with the learned potential PET-MAD choosing the steps, 20 runs (125 to 185 atoms): 64 to 386 s each on 16 vCPUs (AMD EPYC, Intel Xeon).", "r²SCAN+rVV10 relaxation of a molecule in the DFT code, with the learned potential PET-MAD choosing the steps, 2 runs (6 to 26 atoms): 78 to 137 s each on 8 vCPUs (Intel Xeon).", "r²SCAN+rVV10 single point of a molecule in the DFT code, with a search for lower electronic states, 2 runs (6 to 26 atoms): 79 to 85 s each on 8 vCPUs (AMD EPYC, Intel Xeon).", "search for a layer's weakest molecule with the learned potential PET-MAD and D3(BJ) (168 atoms): 127 s on 16 vCPUs (Intel Xeon).", "rev-vdW-DF2 single point, with a search for lower electronic states, 6 runs (105 to 185 atoms): 58 to 150 s each on 16 vCPUs (AMD EPYC, Intel Xeon).", "optB88-vdW single point, with a search for lower electronic states, 6 runs (105 to 185 atoms): 64 to 126 s each on 16 vCPUs (AMD EPYC, Intel Xeon).", "HSE06-D3(BJ) single point, with a search for lower electronic states (105 atoms): 17 s on one H200.", "ωB97M-V single point, with a search for lower electronic states (105 atoms): 54 s on one H200.", "HSE06-D3(BJ) single point, with a search for lower electronic states, 5 runs (125 to 185 atoms): 346 to 778 s each on 16 vCPUs (AMD EPYC, Intel Xeon).", "ωB97M-V single point, with a search for lower electronic states, 3 runs (125 to 185 atoms): 2,024 to 4,779 s each on 16 vCPUs (AMD EPYC, Intel Xeon).", "a run of the DFT code that needed more memory, 2 runs (145 atoms): 1,789 to 4,485 s each on 16 vCPUs (AMD EPYC, Intel Xeon).", "ωB97M-V single point, with a search for lower electronic states, 2 runs (145 atoms): 1,706 to 1,762 s each on 32 vCPUs (Intel Xeon).", "rev-vdW-DF2 single point of a molecule in the DFT code, with a search for lower electronic states, 2 runs (6 to 26 atoms): 24 to 47 s each on 8 vCPUs (AMD EPYC, Intel Xeon).", "optB88-vdW single point of a molecule in the DFT code, with a search for lower electronic states, 2 runs (6 to 26 atoms): 19 to 48 s each on 8 vCPUs (Intel Xeon).", "HSE06-D3(BJ) single point of a molecule in the DFT code, with a search for lower electronic states (26 atoms): 10 s on one H200.", "ωB97M-V single point of a molecule in the DFT code, with a search for lower electronic states (26 atoms): 22 s on one H100.", "HSE06-D3(BJ) single point of a molecule in the DFT code, with a search for lower electronic states (6 atoms): 26 s on 8 vCPUs (Intel Xeon).", "ωB97M-V single point of a molecule in the DFT code, with a search for lower electronic states (6 atoms): 162 s on 8 vCPUs (Intel Xeon)."]}